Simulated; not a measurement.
{"formula": "Fe2TeO6", "space_group": "P4_2/mnm", "property": "effective masses", "method": {"name": "r²SCAN+U without spin–orbit coupling or phonons, as the bare bands' conductivity masses, averaged over each edge's carriers at 300 K", "program": "The DFT code and BoltzTraP2 26.3.1", "known_error": "We have no test on magnets or on bands as narrow as its electrons', whose masses depend strongly on the functional and the U, and whose real carriers often hop as small polarons."}, "notes": ["A carrier's mass is the harmonic mean over directions.", "The distance to the next band is the least at one k-point, among the states within 0.1 eV of the edge.", "The moments are held in their order, which a real crystal may have lost at 300 K. Another order, even of nearly the same energy, can halve or double a heavy mass.", "These masses can depend strongly on the U, and with the same U two codes differed by a quarter in one of our tests. Real carriers in such a crystal may hop as small polarons, which are left out.", "Coordinates of k are in the reciprocal axes of the conventional cell.", "The remaining notes are on the crystal's structure and ground state.", "In our tests on oxides, the gap in r²SCAN with a U missed measured ones by 0.5 eV on average, and was about as often too wide as too narrow.", "r²SCAN+U can choose the wrong magnetic order, or give one to a crystal that really has none."], "values": {"electron_mass_mₑ": 3.4, "electron_masses_by_direction_mₑ": {"in the ab plane": 2.9, "along c": 5.8}, "electron_density_of_states_mass_mₑ": 4.5, "effective_density_of_conduction_states_at_300_K_per_cm3": 2.4e+20, "conduction_bottom_at": "near k = (0.5, 0.5, 0.33)", "distance_to_the_next_conduction_band_of_its_spin_eV": 0.0, "hole_mass_mₑ": 2.0, "hole_masses_by_direction_mₑ": {"in the ab plane": 1.8, "along c": 2.4}, "hole_density_of_states_mass_mₑ": 1.9, "effective_density_of_valence_states_at_300_K_per_cm3": 6.7e+19, "valence_top_at": "Γ", "distance_to_the_next_valence_band_of_its_spin_eV": 0.26}, "structure": {"cell": {"a": 4.618, "c": 9.125}, "sites": [["Fe", "4e", 0, 0, 0.3348], ["Te", "2a", 0, 0, 0], ["O", "4f", 0.2961, 0.2961, 0], ["O", "8j", 0.3077, 0.3077, 0.3396]], "relaxed_in": "r²SCAN+U (U = 2.5 eV on Fe)", "starting_structure": "a measured one from the Crystallography Open Database"}, "ground_state": {"method": "r²SCAN+U", "program": "dft", "energy_above_hull_meV_per_atom": 0, "magnetic_order": "antiferromagnetic"}, "run_times": {"this_property": ["r²SCAN+U single point with band energies, 6 runs (18 atoms, 192 k-points, spin-polarised): from 17 s (bands at 26 k-points) to 95 s (bands at 320 k-points) on 16 vCPUs (AMD EPYC), summing to 5.2 min.", "r²SCAN+U single point with band energies (18 atoms, 192 k-points, bands at 1 k-point, spin-polarised): 45 s on 4 vCPUs (AMD EPYC).", "BoltzTraP2, band interpolation and Boltzmann transport (18 atoms, 16 bands, 474 irreducible k-points): 23 s on 4 vCPUs (AMD EPYC).", "Together these used 88 vCPU-minutes."]}}